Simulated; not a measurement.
{"formula": "LaMnCoSi2", "space_group": "I-4m2", "property": "surface energy and work function", "of": {"face": "(1 0 3)", "terminations": ["half a plane of Mn, with Si at 0.34 Å beneath it as cut", "half a plane of Mn, with Co at 1.31 Å beneath it as cut"]}, "method": {"name": "r²SCAN on a slab", "program": "dft", "known_error": "In our r²SCAN tests on four faces of Fe and Ni, work functions were 0.25 to 1.0 eV too low, and Fe's mean surface energy matched measurement; other magnets' are untested."}, "notes": ["The slab was started in the crystal's magnetic order, and no other was tried at the face.", "The surface stress is rough: in our test on one face of a metal, it went from 0.8 to 1.9 N/m with the mesh and the thickness.", "The moments are sizes, for each element's outermost atoms, however deep those lie. Each is within a sphere whose radius is about 0.4 of its atom's shortest bond, so a change in that bond at the face changes the value by that alone.", "The cut leaves half of one plane on each side, and a face that ends in a whole plane can have very different values.", "The cut breaks 12.2 La–Si (3.17 Å), 9.2 La–Co (3.29 Å), 9.2 La–Mn (3.29 Å), 6.1 Mn–Co (2.89 Å), 6.1 Mn–Si (2.41 Å), 3.1 Co–Si (2.41 Å) and 3.1 Si–Si (2.60 Å) bonds per nm², for the two new faces together.", "The slab's two sides differ, so its energy and stress are their means, and any pair of numbers is in the order of the terminations.", "The slab is bare and stoichiometric. A learned potential (PET-OMat) chose its cut and starting positions, from which r²SCAN relaxed it, with its middle held. A reconstruction may have been missed, and no other thickness was tried.", "The remaining notes are on the crystal's structure and ground state.", "r²SCAN puts the magnetic metals Cr, Fe and Co too low in energy beside many of their compounds, so one that has been made can seem unstable, most of all where that element is among its competing phases.", "r²SCAN can give a metal moments that are too large, or that the real one lacks, and can choose the wrong order."], "caution": "Some of these results are doubtful; see the notes after them.", "structure": {"cell": {"a": 4.091, "c": 10.289}, "sites": [["La", "2a", 0, 0, 0], ["Mn", "2c", 0, 0.5, 0.25], ["Co", "2d", 0, 0.5, 0.75], ["Si", "4e", 0, 0, 0.3738]], "relaxed_in": "r²SCAN", "starting_structure": "a calculated one from the Open Quantum Materials Database", "slab": {"atoms": 80, "thickness_A": 10.5, "surface_cell": {"a": 8.18, "b": 16.01, "gamma": 90.0}}}, "values": {"mean_surface_energy_J_per_m2": 1.44, "work_function_eV": [3.51, 3.5], "mean_tensile_surface_stress_averaged_over_directions_N_per_m": 1.2, "outer_atoms_move_out_from_slab_middle_A": [{"Mn": -0.15}, {"Mn": -0.31}], "moment_within_spheres_of_topmost_atoms_μB": [{"Mn": 3.66, "Co": 0.71}, {"Mn": 4.12, "Co": 1.26}], "their_moment_within_spheres_in_the_crystal_μB": [{"Mn": 3.26, "Co": 1.24}, {"Mn": 3.26, "Co": 1.24}]}, "ground_state": {"method": "r²SCAN", "program": "dft", "energy_above_hull_meV_per_atom": 27, "magnetic_order": "antiferromagnetic"}, "notes_on_the_results": {"notes": ["Relaxing forms new Mn–Mn bonds of 2.48 Å.", "It moves Mn atoms by up to 2.7 Å, so the values are of a face that has rearranged, and may no longer end as it was cut.", "Another cut of this face gives 1.32 J/m², as the mean of its two sides."]}, "run_times": {"this_property": ["The learned potential PET-OMat, first guess at the structure, which DFT may not use (10 atoms): 11 s on 4 vCPUs (AMD EPYC).", "The learned potential PET-OMat, screening and relaxations of candidate slabs, 3 runs (at most 96 atoms): from 39 s (1 face) to 2.7 min (13 faces) on 16 vCPUs, summing to 4.5 min.", "r²SCAN relaxation in a fixed cell, 5 runs (spin-polarised, cell with vacuum): from 85 s (20 atoms, 81 k-points, 5 steps) to 2.7 min (40 atoms, 49 k-points, 4 steps) on 16 vCPUs (Intel Xeon), summing to 9.6 min.", "r²SCAN relaxation in a fixed cell (80 atoms, 15 k-points, spin-polarised, cell with vacuum, 6 steps): 13 min on 32 vCPUs (Intel Xeon).", "r²SCAN single point, 11 runs (spin-polarised): from 27 s (10 atoms, 1,400 k-points) to 25 min (80 atoms, 28 k-points, cell with vacuum) on 16 vCPUs, summing to 44 min.", "Together these used 23 vCPU-hours.", "These runs were for 6 cuts of its faces together."]}}